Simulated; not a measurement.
{"formula": "FeTiO3", "space_group": "R-3", "property": "relaxed structure and ground state", "method": {"name": "RPBE", "program": "dft", "in_general": "The crystal is relaxed with density functional theory in a plane-wave PAW code, using RPBE, a GGA functional, with spin. DFT starts from a learned potential's guess (PET-MAD or PET-OMat) where that lies near the starting structure, and from the starting structure too where the guess goes far. A few collinear magnetic orders are tried wherever a moment survives, and the relaxation keeps the starting symmetry unless such an order lowers it. All this is at 0 K, for perfectly ordered crystals, without zero-point energy, spin–orbit coupling, a Hubbard U or long-range dispersion forces.", "caveats": ["The ground state's runs didn't search the filling of the open d or f shell, so a state of lower energy, perhaps with a gap, may have been missed."]}, "structure": {"cell": {"a": 5.122, "c": 14.374}, "sites": [["Fe", "6c", 0, 0, 0.1494], ["Ti", "6c", 0, 0, 0.3538], ["O", "18f", 0.0143, 0.366, 0.9213]], "relaxed_in": "RPBE", "starting_structure": "a measured one from the Crystallography Open Database", "before_relaxation": {"space_group": "R-3", "cell": {"a": 5.088, "c": 14.091}, "sites": [["Fe", "6c", 0, 0, 0.1446], ["Ti", "6c", 0, 0, 0.3536], ["O", "18f", 0.0162, 0.373, 0.9217]]}}, "values": {"volume_Å3_per_atom": 10.89, "density_g_per_cm3": 4.63, "formation_energy_eV_per_atom": -2.059, "band_gap_eV": 0.0, "magnetic_order": "ferromagnetic", "net_spin_moment_μB_per_formula_unit": 4.0, "largest_atomic_spin_moment_μB": 3.36}, "measured": ["Measured at an unlisted temperature: a = 5.088 Å and c = 14.091 Å (Yamanaka et al., Physics and Chemistry of Minerals, 2007; COD 9010912). The relaxed volume is 3.4% larger. In the measured cell, the relaxed fractional coordinates put every atom within 0.07 Å of its measured place."], "notes_on_the_results": {"notes": ["Relaxed FeTiO₃: space group R-3, 10 atoms in the primitive cell, 10.89 Å³ per atom, 4.63 g/cm³", "Neighbours: Fe has 6 O (3 at 2.10 and 3 at 2.19 Å) [FeO₆ octahedron, angles 78 to 99°]. Ti has 6 O (3 at 1.90 and 3 at 2.13 Å) [TiO₆ octahedron, uneven bonds, angles 80 to 102°]. O has 2 Ti at 1.90 and 2.13 Å and 2 Fe at 2.10 and 2.19 Å. The shortest Fe–Ti distance is 2.94 Å, Fe–Fe 3.00 Å and Ti–Ti 3.01 Å.", "Formation energy: −2.059 eV per atom, from ferromagnetic bcc Fe (space group Im-3m), hcp Ti (space group P6_3/mmc) and O₂ molecules.", "Magnetism: ferromagnetic, with a net moment of 4.00 μB per formula unit (μ₀M = 0.857 T). The moments within atomic spheres, whose radii are about 0.4 of each atom's shortest bond and so grow with it, are Fe 3.36, Ti 0.04, O 0.09 μB.", "This is the lowest state found from 14 collinear starts. On the structure to which parallel spins first relaxed, rougher runs with fewer k-points give the states these energies in meV per Fe, by the share of Fe–Fe pairs that are opposed: parallel, 0; none at 3.00 Å and half at 4.26 Å, +14.7; none at 3.00 Å and all at 4.26 Å, +29; 1/3 at 3.00 Å and none at 4.26 Å, +36; all at 3.00 Å and all at 4.26 Å, +174. With each relaxed and with the full k-points, the best other state lies 7.4 meV per Fe higher. The list leaves out further states, from +37 up.", "Parallel spins gain 14.2 meV per Fe on leaving the crystal's symmetry, under which the electrons share a degenerate level's orbitals equally. That comes from filling some of those orbitals rather than others, together with the distortion, and mostly from the filling if the atoms hardly move.", "That distortion strains the crystal by up to 1.6% and shifts atoms by up to 0.08 Å, which is averaged out in the structure above. Before that averaging, Fe has 6 O at 2.05 to 2.25 Å.", "Band gap (RPBE): none, as the valence and conduction bands overlap, by at least 0.15 eV. The density of states at the Fermi level, averaged over about 0.1 eV, is 0.19 per eV per atom. Its spin polarisation is 100%, in favour of the minority spin. It is a half-metal: the majority spin has a gap of 1.90 eV, with the Fermi level 1.13 eV above the gap's lower edge."]}, "run_times": {"this_calculation": ["RPBE single point, 12 runs: from 2 s (10 atoms, 196 k-points, light settings) to 33 s (10 atoms, 100 k-points, spin-polarised, light settings) on 4 vCPUs (AMD EPYC), summing to 2.1 min.", "RPBE single point, 12 runs (spin-polarised): from 5 s (20 atoms, 100 k-points, light settings) to 2.7 min (10 atoms, 900 k-points) on 16 vCPUs, summing to 5.6 min.", "RPBE relaxation, 3 runs (spin-polarised): from 23 s (10 atoms, 432 k-points, 8 steps) to 4.1 min (20 atoms, 432 k-points, 7 steps) on 16 vCPUs, summing to 7.9 min.", "RPBE single point with band energies, 6 runs (10 atoms, 900 k-points, spin-polarised): from 24 s (bands at 15 k-points) to 69 s (bands at 90 k-points) on 16 vCPUs, summing to 4.1 min.", "Together these used 4.8 vCPU-hours."]}}